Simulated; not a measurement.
{"formula": "Ho3Pd2Ga9", "space_group": "Immm", "property": "electric field gradients and quadrupole couplings", "method": {"name": "r²SCAN", "program": "our DFT code", "known_error": "In our tests on 74 crystals, 83 quadrupole couplings of various elements lay typically 10% from the measured ones, and within 25% four times in five, though small ones can be far off."}, "notes": ["The gradients are for atoms at rest. Vzz is the tensor's principal value of largest size. A coupling is the size of eQVzz/h, for the isotope's tabulated quadrupole moment Q (Stone, IAEA, INDC(NDS)-0833, 2021). A site's number counts its element's sites in the structure's order.", "The gradient at Pd is what is left of large parts that cancel. In our repeats of gradients over 0.3 × 10²¹ V/m² that passed our other checks, our DFT code's and VASP's sizes differed by over a quarter at 3 of 36 sites of Pd and 12 of 55 of Pt.", "In our tests on five metals of lanthanides with 4f in the core, each relaxed in both codes, our DFT code's and VASP's gradients at atoms other than the lanthanide and Pt differed by up to a quarter, and small ones and their asymmetries by more.", "Any hyperfine field from the 4f moments of Ho is left out.", "The remaining notes are on the crystal's structure and ground state.", "Ho is calculated as trivalent, with its 4f electrons held in the core, so their moment and levels are left out. Its PAW file is pslibrary's, regenerated with an added f projector that was set by agreement with VASP."], "caution": "Some of these results are doubtful; see the notes after them.", "structure": {"cell": {"a": 4.237, "b": 9.408, "c": 12.438}, "sites": [["Ho", "2a", 0, 0, 0], ["Ho", "4i", 0, 0, 0.3023], ["Pd", "4h", 0, 0.1877, 0.5], ["Ga", "2d", 0.5, 0, 0.5], ["Ga", "8l", 0, 0.2811, 0.1382], ["Ga", "8l", 0, 0.3674, 0.3435]], "relaxed_in": "r²SCAN", "starting_structure": "a calculated one from the Materials Project"}, "values": {"sites": {"Ho1": {"Vzz_1e21_V_per_m2": null}, "Ho2": {"Vzz_1e21_V_per_m2": null}, "Pd": {"Vzz_1e21_V_per_m2": 1.51, "asymmetry": 0.56, "isotope": "105Pd", "quadrupole_coupling_size_MHz": 24.2, "highest_NQR_line_MHz": 6.87}, "Ga1": {"Vzz_1e21_V_per_m2": 2.43, "asymmetry": 0.99, "isotope": "69Ga", "quadrupole_coupling_size_MHz": 10.1, "highest_NQR_line_MHz": 5.8}, "Ga2": {"Vzz_1e21_V_per_m2": 5.05, "asymmetry": 0.62, "Vzz_axis": "at 78° to its shortest bond (to Ga)", "isotope": "69Ga", "quadrupole_coupling_size_MHz": 20.9, "highest_NQR_line_MHz": 11.1}, "Ga3": {"Vzz_1e21_V_per_m2": 2.68, "asymmetry": 0.09, "Vzz_axis": "at 39° to its shortest bond (to Ga)", "isotope": "69Ga", "quadrupole_coupling_size_MHz": 11.1, "highest_NQR_line_MHz": 5.55}}}, "ground_state": {"method": "r²SCAN", "program": "our DFT code", "energy_above_hull_meV_per_atom": 0, "magnetic_order_without_4f_moments": "none"}, "notes_on_the_results": {"notes": ["In 10²¹ V/m², Vzz comes out as −6.39 (asymmetry 0.46) at Ho1 and −6.96 (asymmetry 0.64) at Ho2. That isn't given as a value, since the 4f electrons are frozen as a round shell, which leaves out their own gradient.", "By Löwdin's projections, Ga1's p orbital along the axis of Vzz holds 0.70 electrons, and the two across it 0.81 each on average; Ga2's p orbital along the axis of Vzz holds 0.67 electrons, and the two across it 0.79 each on average; Ga3's p orbital along the axis of Vzz holds 0.73 electrons, and the two across it 0.79 each on average. These counts move charge from anions to cations, so they compare only between sites with like neighbours, and to about 0.03 electron. In our tests an imbalance of under 0.2 electron followed the gradient poorly.", "At Pd, a coarser mesh of k-points may change the gradient by up to a quarter, or by 0.04 × 10²¹ V/m² where it is small.", "Where the asymmetry is near 1, Vzz's sign and axis say little."]}, "run_times": {"this_property": ["Our DFT code, r²SCAN single point with electric field gradients, 2 runs (14 atoms): 14 s (400 k-points) and 23 s (768 k-points) on 16 vCPUs (AMD EPYC).", "Our DFT code, r²SCAN single point (14 atoms, 400 k-points): 21 s on 16 vCPUs (AMD EPYC).", "Together these used 15 vCPU-minutes."]}}